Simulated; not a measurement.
{"formula": "BaNi(SO4)2", "space_group": "C2/m", "property": "band gap and magnetic moments under pressure", "method": {"name": "r²SCAN+U (U = 2.4 eV on Ni), from cells of slightly less and more volume with the shape and atoms relaxed, at 0 K", "program": "dft", "known_error": "In our tests of r²SCAN on nine mostly stiff crystals without moments, the gap's dE/d ln V was on average 1.0 eV from the measured one and its dE/dP 7 meV per GPa, though a soft crystal's error per GPa can be many times that, and those tests say nothing of a magnet's slopes."}, "notes": ["The remaining notes are on the crystal's structure and ground state.", "In our tests on oxides of divalent Mn or Ni, the gap in r²SCAN with a U was mostly too narrow, by up to 1.8 eV.", "r²SCAN+U can choose the wrong magnetic order, or give one to a crystal that really has none."], "caution": "Some of these results are doubtful; see the notes after them.", "structure": {"cell": {"a": 8.174, "b": 5.219, "c": 7.735, "beta": 95.56}, "sites": [["Ba", "2a", 0, 0, 0], ["Ni", "2c", 0, 0, 0.5], ["S", "4i", 0.375, 0, 0.7051], ["O", "4i", 0.2444, 0, 0.5641], ["O", "4i", 0.3157, 0, 0.8813], ["O", "8j", 0.02, 0.268, 0.3053]], "relaxed_in": "r²SCAN+U (U = 2.4 eV on Ni)", "starting_structure": "a calculated one from the Alexandria database"}, "values": {"gap_slope_with_pressure_meV_per_GPa": 15.6, "gap_slope_with_log_volume_eV": -0.75, "least_direct_gap_slope_with_log_volume_eV": -0.89, "log_moment_slope_with_log_volume": 0.0, "hydrostatic_bulk_modulus_GPa": 48.2}, "ground_state": {"method": "r²SCAN+U", "program": "dft", "energy_above_hull_meV_per_atom": 16, "band_gap_eV": 4.48, "magnetic_order": "antiferromagnetic"}, "notes_on_the_results": {"notes": ["With 2% less and more volume (steps of 0.02 in ln V), and the shape and atoms relaxed, in the same magnetic order, the pressure changes by +0.97 and −0.96 GPa, which is a bulk modulus of 48.2 GPa. Each 1% of volume changes a by 0.65%, b by 0.02% and c by 0.30%, and the angles too.", "The r²SCAN+U gap changes by +13 meV when squeezed and by −17 meV when stretched, so dE/d ln V is −0.75 eV and dE/dP is 15.6 meV per GPa.", "The least direct gap changes by +16 meV when squeezed and by −20 meV when stretched, so its dE/d ln V is −0.89 eV and its dE/dP is 18.4 meV per GPa.", "The integral of the spin density's size, which is 0.17 μB per atom, changes by −0.01% when squeezed and by +0.01% when stretched, so d ln m/d ln V is 0.00.", "A slope of under 1 eV in the volume is within the method's error, so even its sign is unsure."]}, "run_times": {"this_property": ["r²SCAN+U relaxation in a fixed cell, 11 runs (24 atoms, 128 k-points, spin-polarised): from 28 s (2 steps) to 3.4 min (6 steps) on 16 vCPUs, summing to 22 min.", "r²SCAN+U single point with band energies, 3 runs (24 atoms, 128 k-points, spin-polarised): from 45 s to 75 s (both of those: bands at 82 k-points) on 16 vCPUs (Intel Xeon), summing to 2.8 min.", "Together these used 6.6 vCPU-hours."]}}